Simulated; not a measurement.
{"formula": "CsMgPO4", "space_group": "P2_1/c", "property": "refractive index and optical absorption", "method": {"name": "r²SCAN by independent particles, moved to HSE06's gap, without excitons, local fields, phonons or spin–orbit coupling", "program": "dft", "known_error": "In our tests on 54 crystals with direct gaps over 1.2 eV, it missed the refractive index measured below the gap by 3% on average, while Abbe numbers were about a quarter too high, and absorption near the edge was often only half the measured."}, "notes": ["The onsets share the error of HSE06's gap. In our tests on 19 crystals other than halides to which it gave over 6 eV, HSE06 missed the measured gap, mostly an edge of absorption, by 0.65 eV on average, and was usually too narrow.", "The remaining notes are on the crystal's structure and ground state.", "The gap in r²SCAN is typically 20 to 30% too narrow, by our tests."], "values": {"refractive_index_at_long_wavelengths": 1.55, "electronic_permittivity": 2.41, "refractive_index_at_589_nm": 1.56, "birefringence_at_long_wavelengths": 0.005, "birefringence_at_589_nm": 0.006, "abbe_number": 73, "onset_of_direct_absorption_at_1_per_μm_eV": 7.89, "onset_above_band_gap_eV": 1.46, "onset_of_direct_absorption_at_10_per_μm_eV": 8.2, "direct_absorption_at_589_nm_per_μm": 0, "efficiency_of_an_ideal_solar_cell_0.5_μm_thick_by_direct_absorption_percent": 0.0}, "structure": {"cell": {"a": 5.52, "b": 9.015, "c": 11.031, "beta": 119.34}, "sites": [["Cs", "4e", 0.0448, 0.0027, 0.2922], ["Mg", "4e", 0.3381, 0.6799, 0.5815], ["P", "4e", 0.3272, 0.2011, 0.0852], ["O", "4e", 0.0314, 0.2424, 0.4846], ["O", "4e", 0.3328, 0.0314, 0.0857], ["O", "4e", 0.4132, 0.2423, 0.732], ["O", "4e", 0.4716, 0.7385, 0.9625]], "relaxed_in": "r²SCAN", "starting_structure": "a measured one from the Crystallography Open Database"}, "ground_state": {"method": "r²SCAN", "program": "dft", "energy_above_hull_meV_per_atom": 0, "magnetic_order": "none"}, "notes_on_the_results": {"notes": ["Every transition is moved up by 1.04 eV, which makes the least direct gap 6.49 eV, as in HSE06. The band gap in HSE06 is 6.43 eV, and without phonons nothing is absorbed between the two.", "The transition across r²SCAN's least direct gap, at Γ, is forbidden or nearly so: its Kane energy 2|p|²/m is under 0.01 eV. The first transition at that point whose mean Kane energy is 1 eV or more lies 1.53 eV higher.", "Direct absorption that is under 1 per μm, but can still matter in a thick piece, begins at the least direct gap of 6.49 eV.", "Some polarisation reaches 1 per μm at 7.85 eV, and at 7.97 eV all of them do, a spread of 0.12 eV. The first polarisation lies along a and the last at 41° from c, 80° apart.", "Up to 13 eV, the mean ε₂, smoothed, has a peak of 2.3 at 10.6 eV."]}, "run_times": {"this_property": ["HSE06 single point with band energies (28 atoms, 12 k-points, bands at 6 k-points): 31 s on 16 vCPUs (AMD EPYC).", "r²SCAN single point with independent-particle optics, 2 runs (28 atoms, 45 k-points): 17 s (1 k-point for the optics, 59 empty bands) and 2.8 min (96 empty bands) on 16 vCPUs (AMD EPYC).", "Together these used 57 vCPU-minutes."]}}